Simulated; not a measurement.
{"formula": "C2HK5N4", "space_group": "P4/ncc", "property": "lattice thermal conductivity", "of": {"temperature_K": 600}, "method": {"name": "the phonons' Boltzmann equation with three-phonon, four-phonon and isotope scattering, and wave-like tunnelling between branches, on forces from r²SCAN+rVV10", "program": "The DFT code, phono3py 4.13 and FourPhonon 1.3, with our own scripts for the force constants", "known_error": "In our tests near 300 K, some in PBEsol, crystals that were too anharmonic for this method or had imaginary modes came out at 0.3 to 4 times the measured value."}, "notes": ["An element's sites are numbered in the order in which the structure lists them.", "Wavevectors q are in the reciprocal axes of the conventional cell.", "The remaining notes are on the crystal's structure and ground state.", "The gap in r²SCAN+rVV10 is typically 20 to 30% too narrow, by our tests."], "caution": "Some of these results are doubtful; see the notes after them.", "values": {"conductivity_W_per_m_K": null}, "structure": {"origin_choice": 2, "cell": {"a": 8.982, "c": 10.915}, "sites": [["K", "4c", 0.25, 0.25, 0.1509], ["K", "16g", 0.0442, 0.6453, 0.1019], ["C", "8f", 0.1037, 0.8963, 0.25], ["N", "16g", 0.0551, 0.6532, 0.8478], ["H", "4c", 0.25, 0.25, 0.4023]], "relaxed_in": "r²SCAN+rVV10", "starting_structure": "a measured one from the Crystallography Open Database"}, "ground_state": {"method": "r²SCAN+rVV10", "program": "dft", "energy_above_hull_meV_per_atom": 0, "magnetic_order": "none"}, "notes_on_the_results": {"notes": ["The conductivity isn't settled, since the calculation gives its phonons a mean width of 28.8% of their frequencies, counting none as over 100%, which is too wide for the method, whose limit is 8%. That width may be the method's error, since the crystal has stiff bonds, with phonons up to 2075 cm⁻¹, and where such bonds swing, as in a molecular ion, this method can overstate four-phonon scattering. Without four-phonon scattering, whose calculated rates are unsure once they are so high, the mean width would be 5.1%. The fitted force constants give no imaginary phonon.", "The solution itself came to 0.98 W/(m K), as a mean over directions. That and the figures below may be far off, and count as no values. In our tests, crystals that were too anharmonic mostly came out at 0.4 to 0.9 times their measured conductivities, but CuI at 4 times. The force constants were fitted to the forces in 30 randomly displaced supercells, with Born charges found by perturbation theory with r²SCAN.", "By direction, the solution came to 0.72 W/(m K) in the plane of a and b, and 1.49 along c.", "The heat capacity is 1.99 MJ/(m³ K). In displacements as large as classical thermal motion's, the cubic forces are 29% of the harmonic ones. The strongest bonds set that figure, which says little of a loosely held atom. Over all the modes, most of which carry little heat, the phonons' widths are on average 28.8% of their frequencies, and would be 5.1% without four-phonon scattering. Four-phonon collisions make 57% of the scattering of those that carry the heat.", "Half of the heat is carried by phonons below 50 cm⁻¹, and nine tenths below 145, in a spectrum that reaches 2075 and whose widest gap runs from 1271 to 1993. Half is carried by free paths of over 2.1 nm, in modes that hold 0.78% of the heat capacity. Half is carried by phonons that are faster than 2.2 km/s, and half by those that live longer than 0.75 ps. These medians follow whichever modes still carry the heat, so more scattering can raise them. Those figures are of the mean over directions. In the worst one, half of the heat is carried by modes that hold 0.23% of the heat capacity, and the carriers' velocities have a median component that way of 1.9 km/s, and their lifetimes a median of 1.4 ps. In the best, those are 1.3%, 1.8 km/s and 0.42 ps.", "By frequency, in steps of 100 cm⁻¹ from zero, the shares of the heat are 77, 15, 2, 0, 0, 0 and 2%, with 3% above 700. By branch, counted from the lowest at each wavevector, the first 6 carry 25, 17, 10, 8, 5 and 2%, and the other 138 together 33%.", "These are the 8 modes with the largest shares of the heat on this mesh of 75 wavevectors, each with its number of equivalent wavevectors, its frequency, speed and lifetime, and their joint share: branch 1 at q = (1/5, 0, 0), ×4, 17 cm⁻¹, 2.2 km/s, 9.9 ps, 8.8%; branch 3 at q = (1/5, 0, 0), ×4, 37 cm⁻¹, 4.5 km/s, 1.9 ps, 7.2%; branch 4 at q = (1/5, 1/5, 0), ×4, 51 cm⁻¹, 4.5 km/s, 1.4 ps, 5.0%; branch 2 at q = (1/5, 0, 0), ×4, 20 cm⁻¹, 2.6 km/s, 3.5 ps, 4.6%; branch 1 at q = (1/5, 1/5, 0), ×4, 23 cm⁻¹, 2.1 km/s, 5.7 ps, 4.5%; branch 1 at q = (1/5, 0, 1/3), ×8, 30 cm⁻¹, 2.4 km/s, 1.5 ps, 3.7%; branch 2 at q = (1/5, 0, 1/3), ×8, 36 cm⁻¹, 2.9 km/s, 0.75 ps, 2.7%; branch 12 at q = (2/5, 1/5, 0), ×8, 79 cm⁻¹, 3.5 km/s, 0.73 ps, 2.7%. The modes nearest Γ also stand for the longer waves that the mesh misses, so their shares, and those of the lowest frequencies, depend on the mesh. The four-phonon rates are sampled at random, so the lifetime and share of a mode that is scattered mostly that way can be far off.", "It would be 45% higher without four-phonon scattering, the same with one isotope of each element, and the same by relaxation times, which treat every collision as resisting the flow. Tunnelling between modes gives 79% of it, or 0.77 W/(m K), which is left out of the shares of the heat above. Our own correction for the longest sound waves, which phono3py's mesh samples poorly, gives 3% of the conductivity. In grains of 100 nm, whose walls scatter every phonon, it is 0.97 W/(m K), or 99% as much. That includes 0.77 W/(m K) of tunnelling, which was calculated again with the walls' scattering added to the modes' widths. Of the heat in those grains, tunnelling aside, half is carried below 51 cm⁻¹ and nine tenths below 148, and the lowest three branches carry 50%. With tunnelling, the conductivity within such a grain is 0.71 W/(m K) along a, 0.71 along b and 1.49 along c. Tunnelling isn't calculated again for the mean values without four-phonon scattering and with one isotope of each element, but is held at 0.77 W/(m K).", "By the fitted force constants, the lowest optical mode at Γ is 50 cm⁻¹, moving the atoms mostly along c, with 64% of its kinetic energy on K (64% on K2) and 26% on N; and the lowest mode of the waves that double the cell, at Z, is 33 cm⁻¹, moving the atoms mostly perpendicular to c, with 71% of its kinetic energy on K (59% on K2 and 13% on K1) and 21% on N. Under 40 cm⁻¹ the fit can be off by tens of cm⁻¹, and can hide a weak instability. A mode can be low because its atoms are heavy, so these shares needn't show which atom is held most loosely.", "At 600 K its phonons are strongly damped. Heat then also shifts their frequencies, which is left out, and can change the value by a third or more. The widths and the four-phonon share may be too high, and the conductivity too low, since the crystal has stiff bonds, with phonons up to 2075 cm⁻¹, and where such bonds swing, as in a molecular ion, this method can overstate four-phonon scattering. Hydrogen's zero-point motion is large, and its effect on the force constants is left out. In our test, r²SCAN gave LiH 1.5 times its measured conductivity, and NaH 3 times a pressed pellet's.", "A separate calculation of its harmonic spectrum, by frozen waves, found no imaginary mode at its own wavevectors."]}, "run_times": {"this_property": ["Drawing of randomly displaced supercells: 4 s on 4 vCPUs (AMD EPYC).", "r²SCAN+rVV10 single point, 34 runs: from 12 s (144 atoms, 1 k-point) to 47 s (240 atoms, 2 k-points) on 16 vCPUs (AMD EPYC), summing to 15 min.", "r²SCAN DFPT permittivity and Born charges with their ground state (48 atoms, 3×3×3 k-mesh, further k-points of its own for the field's response): 31 s on 16 vCPUs (AMD EPYC).", "phono3py and FourPhonon, phonon Boltzmann transport with three-phonon scattering and randomly sampled four-phonon processes, after a fit of force constants to given forces (48 atoms, 75 three-phonon q-points): 4.9 min on 16 vCPUs (AMD EPYC).", "Together these used 5.5 vCPU-hours."]}}